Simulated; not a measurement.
{"formula": "Li3BiO4", "space_group": "P4_2/mnm", "property": "relaxed structure and formation energy", "method": {"name": "r²SCAN", "program": "dft", "known_error": "On oxides and halides in our tests, it missed measured formation enthalpies by 0.07 eV per atom and volumes by 1% on average. Its competing phases and elements may have used any of our builds. Put on one zero, their energies agreed within 0.13 meV per atom in nine of ten, but about one magnetic run in fifty ended in another state."}, "notes": ["A learned potential took the relaxation's first steps, and DFT finished it. No distortion of lower symmetry was looked for, except any that an order of spins or orbitals brings, so the crystal may be unstable against one.", "The values with spin–orbit coupling rest on a further run, with no atom moved. All the others leave it out. In our tests on four compounds of Pb, formation energies lay 0.12 eV per atom below measured enthalpies on average without the coupling, and 0.03 below with it.", "The hull is built from a list of measured and predicted phases of these elements, in the same method. Most of those were relaxed by a learned potential and then loosely by DFT, which in a few left the potential's cell as it was.", "Without spin–orbit coupling, which lowers free atoms of Tl, Pb, Bi and Po, the cohesive energy is too high.", "A label such as Li1 counts that element's sites, in the structure's order.", "The formation energy is relative to bcc Li, rhombohedral Bi and O₂ molecules.", "The gap in r²SCAN is typically 20 to 30% too narrow, by our tests."], "values": {"formation_energy_eV_per_atom": -1.675, "energy_above_hull_meV_per_atom": 0, "cohesive_energy_eV_per_atom": 3.97, "band_gap_eV": 1.8, "gap_is_direct": false, "least_direct_gap_eV": 2.02, "density_g_per_cm3": 6.08, "volume_Å3_per_atom": 10.04, "magnetic_order": "none", "formation_energy_with_spin_orbit_eV_per_atom": -1.618, "band_gap_with_spin_orbit_eV": 1.83, "least_direct_gap_with_spin_orbit_eV": 2.05, "dimensions_of_bonding": 3, "is_polar": false, "nearest_neighbours_Å": {"Bi–O": 2.03, "Li–O": 2.05}, "neighbours": {"Li1": "6 O (2 at 2.13, 2 at 2.16 and 2 at 2.22 Å) [LiO₆ octahedron, angles 85 to 94°]", "Li2": "6 O at 2.05 to 2.48 Å [LiO₆ octahedron, uneven bonds, angles 83 to 100°]", "Bi": "6 O (2 at 2.03, 2 at 2.12 and 2 at 2.15 Å) [BiO₆ octahedron, angles 80 to 96°]", "O1": "2 Bi at 2.12 Å and 4 Li (2 at 2.22 and 2 at 2.30 Å)", "O2": "4 Li (2 at 2.13 and 2 at 2.48 Å) and 2 Bi at 2.15 Å", "O3": "1 Bi at 2.03 Å and 5 Li (2 at 2.05, 2 at 2.13 and 1 at 2.16 Å)"}, "shortest_distances_of_other_pairs_Å": {"Li–Li": 2.65, "Li–Bi": 2.9, "Bi–Bi": 3.3}, "lowest_mixture_of_other_formulas": [{"formula": "Li5BiO5", "space_group": "C2/m", "share_of_atoms": 0.688, "formation_energy_eV_per_atom": -1.772, "structure_is_from": "the Materials Project"}, {"formula": "LiBiO3", "space_group": "Pccn", "share_of_atoms": 0.312, "formation_energy_eV_per_atom": -1.342, "structure_is_from": "the Materials Project"}], "energy_above_that_mixture_meV_per_atom": -38}, "structure": {"cell": {"a": 8.711, "c": 4.233}, "sites": [["Li", "4f", 0.131, 0.131, 0], ["Li", "8i", 0.1028, 0.6121, 0], ["Bi", "4f", 0.3661, 0.3661, 0], ["O", "4g", 0.1242, 0.8758, 0], ["O", "4g", 0.3878, 0.6122, 0], ["O", "8i", 0.1329, 0.379, 0]], "relaxed_in": "r²SCAN", "before_relaxation": {"source": "a calculated one from the Materials Project", "space_group": "P4_2/mnm", "cell": {"a": 8.697, "c": 4.246}, "sites": [["Li", "4f", 0.13, 0.13, 0], ["Li", "8i", 0.1028, 0.6116, 0], ["Bi", "4f", 0.3656, 0.3656, 0], ["O", "4g", 0.1238, 0.8762, 0], ["O", "4g", 0.3866, 0.6134, 0], ["O", "8i", 0.1304, 0.3781, 0]]}}, "notes_on_the_results": {"notes": ["Through its 6 O, Li1 shares edges with 7 Li and 5 Bi, and corners with 6 Li (Li–O–Li 168 to 177°). Through its 6 O, Li2 shares edges with 9 Li and 3 Bi, and corners with 4 Li (Li–O–Li 167 to 177°) and 2 Bi. Through its 6 O, Bi shares edges with 11 Li and 1 Bi, and corners with 4 Li and 2 Bi (Bi–O–Bi 174°).", "Another structure of this formula, one from the Materials Project in space group P2/c, lies 4 meV per atom above the crystal, which counts as a tie, and its volume is about 2% larger.", "The relaxed crystal is itself among the listed phases, one from the Materials Project, and the Materials Project or the COD lists a sample in its space group.", "No moments survive from a start with parallel spins.", "The band gap is indirect, from a point near k = (0.28, 0.28, 0.35) to Γ. The least direct gap lies at Γ. Here k is in the reciprocal axes of the conventional cell."]}, "run_times": {"relaxation_and_ground_state": ["The learned potential PET-MAD, first guess at the structure, which DFT may not use (32 atoms): 11 s on 4 vCPUs (AMD EPYC).", "r²SCAN single point, 3 runs (32 atoms): from 13 s (24 k-points) to 17 s (108 k-points) on 4 vCPUs (AMD EPYC), summing to 47 s.", "r²SCAN relaxation (32 atoms, 32 k-points, 5 steps): 11 s on 16 vCPUs (AMD EPYC).", "r²SCAN single point with band energies, 2 runs (32 atoms, 32 k-points): 8 s (bands at 18 k-points) and 10 s (bands at 37 k-points) on 16 vCPUs (AMD EPYC).", "r²SCAN single point with band energies (32 atoms, 32 k-points, bands at 12 k-points): 16 s on 4 vCPUs (AMD EPYC).", "r²SCAN+SOC single point with band energies (32 atoms, 24 k-points, bands at 10 k-points): 10 s on 16 vCPUs (AMD EPYC).", "Together these used 15 vCPU-minutes."]}}